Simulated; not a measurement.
{"formula": "ThCoSiC", "space_group": "P4/nmm", "property": "orbital make-up of the electronic states", "method": {"name": "r²SCAN, with Löwdin's projections of the states", "program": "our DFT code", "known_error": "In our tests on 61 crystals, our DFT code and VASP agreed within 0.05 eV on a centre and 1 point on a share nine times in ten, but another choice of orbitals often changes a share by 10 to 60% of itself, and typically moves a centre by 0.1 eV, or by 0.3 for an early metal's d and 0.7 for a metal's p."}, "notes": ["Our DFT code projects the states on free atoms' orbitals, made orthogonal by Löwdin's method, and our own script averages over energy, so counts and shares are approximate.", "A shell's centre is the mean energy of the middle 80% of its filled states, over all its element's atoms, and its marks are the means around their 10% and 90% points. Its count includes its share of the bonds, so a formally empty shell has one too.", "Energies are from the Fermi level, and states are counted down to −12 eV, or −17 for Th 6d, Si 3p and C 2p. A shell may have gaps between its marks, so its centre is a mean and needn't be a level. Weight in a distant band can pull a mark far out, and the centre too.", "Densities of states are of both spins, and are converged to about 5%, except beside narrow peaks and in dips. Those at the Fermi level are averaged over about 0.1 eV, so beside a steep edge they take in its tail.", "The rest of the states lies in shells that aren't named, such as most elements' outer s, or in no orbital, as between the atoms. Most metals' empty p shells aren't projected on, so their neighbours' counts and shares take in part of that weight.", "The d shell of Th is wide enough to take in part of the neighbours' states, so its weight in the filled states and at the Fermi level can be too high.", "The f shell of Th is empty in the free atom, so its count is mixed in from other states, and its weight in the filled states and at the Fermi level depends much on the projection.", "These states are calculated without spin–orbit coupling, which would split Th 5f and Th 6d."], "structure": {"origin_choice": 2, "cell": {"a": 3.834, "c": 8.273}, "sites": [["Th", "2c", 0.25, 0.25, 0.3341], ["Co", "2a", 0.75, 0.25, 0], ["Si", "2c", 0.25, 0.25, 0.8579], ["C", "2c", 0.25, 0.25, 0.6324]], "relaxed_in": "r²SCAN", "starting_structure": "a calculated one from the Alexandria database"}, "values": {"filled_shells": {"Th 6d": {"electrons_per_atom": 2.4, "centre_eV": null, "lower_mark_eV": null, "upper_mark_eV": -1.0}, "Th 5f": {"electrons_per_atom": 0.6, "centre_eV": -2.03, "lower_mark_eV": -6.4, "upper_mark_eV": -0.3}, "Co 3d": {"electrons_per_atom": 8.0, "centre_eV": -1.98, "lower_mark_eV": -3.8, "upper_mark_eV": -0.9}, "Si 3p": {"electrons_per_atom": 2.7, "centre_eV": -3.99, "lower_mark_eV": null, "upper_mark_eV": -1.7}, "C 2p": {"electrons_per_atom": 3.2, "centre_eV": -2.55, "lower_mark_eV": -5.3, "upper_mark_eV": -1.1}}, "states_at_the_fermi_level_per_eV_per_atom": 0.42, "mean_states_per_eV_per_atom_in_ranges_from_the_fermi_level": {"−1.5 to 0 eV": 0.78, "−0.3 to 0 eV": 0.47, "0 to 0.3 eV": 0.46, "0 to 1.5 eV": 0.44}, "shares_at_the_fermi_level_percent": {"Co 3d": 30, "Th 6d": 24, "C 2p": 13, "Th 5f": 13, "Si 3p": 9, "the rest": 11}, "states_at_the_fermi_level_per_eV_per_atom_of_its_element": {"Th 6d": 0.4, "Th 5f": 0.21, "Co 3d": 0.51, "Si 3p": 0.15, "C 2p": 0.22}}, "ground_state": {"method": "r²SCAN", "program": "our DFT code", "energy_above_hull_meV_per_atom": 0, "magnetic_order": "none"}, "notes_on_the_results": {"notes": ["Part of Th 6d lies far down, among the s bands, which pull its lower mark down to −9.4 eV, and can pull its centre too, which comes out at −3.32 eV, so neither is given as a value.", "Part of Si 3p lies far down, among the s bands, which pull its lower mark down to −7.9 eV, so that isn't given as a value.", "Within 1.5 eV of the Fermi level the density of states, per eV and atom and averaged over about 0.1 eV, is highest (1.87) at −1.40 eV. It stays above half of that from −2.43 to −0.98 eV, which reaches beyond those 1.5 eV. Within 1.5 eV of the Fermi level it is lowest (0.23) at −0.55 eV."]}, "run_times": {"this_property": ["Our DFT code, r²SCAN single point with density of states (8 atoms, 405 k-points, 2,312-point k-mesh for the density of states): 20 s on 4 vCPUs (AMD EPYC)."]}}